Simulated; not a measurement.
{"formula": "Tb5Mn2O12", "space_group": "C2/m", "property": "relaxed structure and formation energy", "method": {"name": "r²SCAN+U (U = 1.7 eV on Mn)", "program": "our DFT code", "known_error": "On oxides and halides with a U in our tests, it missed measured formation enthalpies by 0.03 eV per atom and volumes by 1% on average. Its competing phases and elements may have used any of our builds. Put on one zero, their energies agreed within 0.13 meV per atom in nine of ten, but about one magnetic run in fifty ended in another state."}, "notes": ["A learned potential took the relaxation's first steps, and DFT finished it. No distortion of lower symmetry was looked for, except any that an order of spins or orbitals brings, so the crystal may be unstable against one.", "The hull is built from a list of measured and predicted phases of these elements, in the same method. Most of those were relaxed by a learned potential and then loosely by DFT, which in a few left the potential's cell as it was.", "The energies of the metals with a U, and of O₂, F₂ and Cl₂, each have a shift that is fitted to measured formation enthalpies.", "The states at the Fermi level are averaged over about 0.1 eV.", "A label such as Tb1 counts that element's sites, in the structure's order.", "The formation energy is relative to hcp Tb (taken without spin, though weak 5d moments would lower that metal by about 20 meV per atom in r²SCAN with 4f frozen), Mn's fitted energy and O₂'s fitted energy.", "Our list of phases has no other structure of this formula, so none was compared.", "Tb is calculated as trivalent, with its 4f electrons held in the core, so their moment and levels are left out. Its PAW file is pslibrary's, regenerated with an added f projector that was set by agreement with VASP.", "Holding 4f in the core leaves false steps in formation energy from one lanthanide to the next. In our tests against measurement, and relative to La₂O₃, the sesquioxides in plain r²SCAN are bound too weakly by 0.4 eV for each Pr, 0.25 for Nd and 0.1 for Sm, and too strongly by up to 0.1 for Tb to Er and 0.2 for Tm. Gd's and Lu's, with 4f in the valence, are 0.15 and 0.2 too weak on that scale. The steps are smaller in alloys. The energy above the hull mostly cancels these steps. A frozen 4f shell overstates the lanthanides' contraction.", "r²SCAN+U can choose the wrong magnetic order, or give one to a crystal that really has none."], "caution": "Some of these results are doubtful; see the notes after them.", "values": {"formation_energy_eV_per_atom": -3.25, "energy_above_hull_meV_per_atom": 4, "band_gap_eV": 0.0, "states_at_fermi_level_per_eV_per_atom": 0.37, "unenhanced_sommerfeld_coefficient_mJ_per_K2_per_mol_of_atoms": 0.88, "density_g_per_cm3": 7.5, "volume_Å3_per_atom": 12.78, "magnetic_order_without_4f_moments": "ferromagnetic", "kind_of_order_is_decided_in_this_method": true, "net_moment_without_4f_moments_μB_per_formula_unit": 5.0, "dimensions_of_bonding": 3, "is_polar": false, "nearest_neighbours_Å": {"Mn–O": 1.87, "Tb–O": 2.29}, "neighbours": {"Tb1": "6 O (4 at 2.30 and 2 at 2.34 Å) [TbO₆ octahedron, angles 77 to 103°]", "Tb2 and Tb3": "7 O at 2.29 to 2.37 Å", "Mn": "6 O (2 at 1.87, 2 at 1.89 and 2 at 1.94 Å) [MnO₆ octahedron, angles 82 to 97°]", "O1": "2 Mn at 1.89 Å (96° apart) and 1 Tb at 2.34 Å", "O2": "2 Mn at 1.94 Å (98° apart) and 2 Tb at 2.34 and 2.36 Å", "O3": "4 Tb at 2.30 Å", "O4": "1 Mn at 1.87 Å and 3 Tb (1 at 2.29, 1 at 2.36 and 1 at 2.37 Å)"}, "shortest_distances_of_other_pairs_Å": {"Mn–Mn": 2.8, "Tb–Mn": 3.28, "Tb–Tb": 3.47}, "lowest_mixture_of_other_formulas": [{"formula": "Tb2Mn2O7", "space_group": "Fd-3m", "share_of_atoms": 0.579, "formation_energy_eV_per_atom": -2.907, "structure_is_from": "the Materials Project"}, {"formula": "Tb2O3", "space_group": "Ia-3", "share_of_atoms": 0.263, "formation_energy_eV_per_atom": -3.96, "structure_is_from": "the Materials Project"}, {"formula": "Tb2O2(O2)", "space_group": "C2/m", "share_of_atoms": 0.158, "formation_energy_eV_per_atom": -3.348, "structure_is_by_analogy": true}], "energy_above_that_mixture_meV_per_atom": 4}, "structure": {"cell": {"a": 12.295, "b": 5.72, "c": 7.222, "beta": 107.09}, "sites": [["Tb", "2a", 0, 0, 0], ["Tb", "4i", 0.306, 0, 0.1438], ["Tb", "4i", 0.3077, 0, 0.6647], ["Mn", "4h", 0, 0.2448, 0.5], ["O", "4i", 0.0003, 0, 0.6756], ["O", "4i", 0.5001, 0, 0.323], ["O", "8j", 0.153, 0.2494, 0.0757], ["O", "8j", 0.1592, 0.2586, 0.5793]], "relaxed_in": "r²SCAN+U (U = 1.7 eV on Mn)", "before_relaxation": {"source": "a guess, made by putting other elements into another crystal's structure, and relaxing or resizing it with learned potentials", "space_group": "C2/m", "cell": {"a": 12.221, "b": 5.732, "c": 7.215, "beta": 107.2}, "sites": [["Tb", "2a", 0, 0, 0], ["Tb", "4i", 0.305, 0, 0.1429], ["Tb", "4i", 0.3073, 0, 0.6645], ["Mn", "4h", 0, 0.2453, 0.5], ["O", "4i", 0.0003, 0, 0.677], ["O", "4i", 0.4999, 0, 0.3218], ["O", "8j", 0.1524, 0.2495, 0.0756], ["O", "8j", 0.1611, 0.2608, 0.5811]]}}, "notes_on_the_results": {"notes": ["Through its 6 O, Tb1 shares edges with 2 Tb, and corners with 8 Tb (Tb–O–Tb 123 to 124°) and 4 Mn. Through its 7 O, Tb2 shares edges with 7 Tb and 2 Mn, and corners with 3 Tb. Through its 7 O, Tb3 shares edges with 6 Tb and 2 Mn, and corners with 3 Tb and 2 Mn. Through its 6 O, Mn shares edges with 4 Tb and 2 Mn, and corners with 4 Tb.", "The relaxed crystal is itself among the listed phases, one built by analogy with a form of Tb₅Mo₂O₁₂.", "Occupations of the d shells' natural orbitals, out of 1 for each spin, with U = 1.7 eV on Mn: Mn, majority 0.99 × 2, 0.96, 0.51, 0.48 and minority 0.33 × 2, 0.14, 0.13, 0.10.", "The electrons with a U may settle in several states, and this is the lowest that a search found in this cell.", "The crystal comes out as a metal with its U, which suits insulators: a U favours moments, and an order of charges or orbitals that would open a gap can be missed."]}, "run_times": {"relaxation_and_ground_state": ["The learned potential PET-OMat, first guess at the structure, which DFT may not use (19 atoms): 13 s on 4 vCPUs (AMD EPYC).", "Our DFT code, r²SCAN+U single point, 13 runs (19 atoms): from 13 s (30 k-points, spin-polarised, light settings) to 44 s (48 k-points, spin-polarised) on 4 vCPUs (Intel Xeon), summing to 5.4 min.", "Our DFT code, r²SCAN+U single point, 30 runs (spin-polarised): from 9 s (19 atoms, 72 k-points, light settings) to 4.7 min (76 atoms, 128 k-points) on 16 vCPUs, summing to 27 min.", "Our DFT code, r²SCAN+U search for the lowest filling of the orbitals, 2 runs (19 atoms, 15 k-points, spin-polarised, light settings): 16 to 20 s each on 4 vCPUs (Intel Xeon).", "Our DFT code, r²SCAN+U relaxation, 3 runs (spin-polarised): from 19 s (19 atoms, 200 k-points, 5 steps) to 2.9 min (38 atoms, 256 k-points, 3 steps) on 16 vCPUs, summing to 5.8 min.", "Our DFT code, r²SCAN+U single point with band energies, 2 runs (19 atoms, 512 k-points, spin-polarised): 35 s (bands at 282 k-points) and 55 s (bands at 56 k-points) on 16 vCPUs.", "Together these used 9.6 vCPU-hours."]}}